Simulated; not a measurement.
{"formula": "Li2Nb4O11", "space_group": "C2/c", "property": "Bader charges", "method": {"name": "r²SCAN, with Bader's analysis of the density", "program": "our DFT code", "known_error": "In our tests on over 100 crystals, our DFT code's and VASP's mean charges of an element differed by 0.01 e in the median, and by about 0.3 e at most, in perchlorates, where our DFT code's match a calculation with all the electrons."}, "notes": ["Sites are numbered by element in the order of the structure's list, and are given only where an element's atoms differ by 0.05 e or more.", "A Bader charge is not an oxidation state: in a salt it's usually smaller, and in an alloy it also counts how the atoms share the space.", "Our own script averages the atoms' charges, and gives any maximum of the density on a bond between two like atoms of a non-metal or metalloid to those atoms.", "The remaining notes are on the crystal's structure and ground state.", "In a wide-gap oxide of Ti, V, Nb, Ta, Mo or W, the gap in r²SCAN is typically 0 to 15% below the measured edge of absorption, by our tests."], "structure": {"cell": {"a": 10.968, "b": 6.156, "c": 12.712, "beta": 106.84}, "sites": [["Li", "8f", 0.1075, 0.2563, 0.5588], ["Nb", "4c", 0.25, 0.25, 0], ["Nb", "4e", 0, 0.617, 0.25], ["Nb", "8f", 0.1755, 0.0749, 0.2486], ["O", "4e", 0, 0.9913, 0.25], ["O", "8f", 0.077, 0.3374, 0.9079], ["O", "8f", 0.1152, 0.3656, 0.2474], ["O", "8f", 0.1576, 0.2532, 0.7206], ["O", "8f", 0.1693, 0.0731, 0.0935], ["O", "8f", 0.2465, 0.0093, 0.4058]], "relaxed_in": "r²SCAN", "starting_structure": "a calculated one from the Materials Project"}, "values": {"mean_charges_e": {"Li": 0.92, "Nb": 2.91, "O": -1.23}, "charges_of_unlike_sites_e": {"O1": -1.2, "O2": -1.23, "O3": -1.17, "O4": -1.28, "O5": -1.24, "O6": -1.24}, "mean_basin_volumes_Å3": {"Li": 4.0, "Nb": 8.8, "O": 14.5}}, "ground_state": {"method": "r²SCAN", "program": "our DFT code", "energy_above_hull_meV_per_atom": 47, "magnetic_order": "none"}, "run_times": {"this_property": ["Our DFT code, r²SCAN single point with Bader charges (34 atoms, 100 k-points): 31 s on 16 vCPUs (AMD EPYC)."]}}